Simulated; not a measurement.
{"formula": "La2CoPdN", "space_group": "P4/mmm", "property": "orbital make-up of the electronic states", "method": {"name": "r²SCAN, with Löwdin's projections of the states", "program": "our DFT code", "known_error": "In our tests on 61 crystals, our DFT code and VASP agreed within 0.05 eV on a centre and 1 point on a share nine times in ten, but another choice of orbitals often changes a share by 10 to 60% of itself, and typically moves a centre by 0.1 eV, or by 0.3 for an early metal's d and 0.7 for a metal's p."}, "notes": ["Our DFT code projects the states on free atoms' orbitals, made orthogonal by Löwdin's method, and our own script averages over energy, so counts and shares are approximate.", "A shell's centre is the mean energy of the middle 80% of its filled states, over all its element's atoms, and its marks are the means around their 10% and 90% points. Its count includes its share of the bonds, so a formally empty shell has one too.", "What a shell has below the lowest energy that is counted, as in the 2s bands of N, O and F, is left out, so its count can be short.", "Energies are from the Fermi level, and states are counted down to −12 eV. A shell may have gaps between its marks, so its centre is a mean and needn't be a level. Weight in a distant band can pull a mark far out, and the centre too.", "Densities of states are of both spins, and are converged to about 5%, except beside narrow peaks and in dips. Those at the Fermi level are averaged over about 0.1 eV, so beside a steep edge they take in its tail.", "The rest of the states lies in shells that aren't named, such as most elements' outer s, or in no orbital, as between the atoms. Most metals' empty p shells aren't projected on, so their neighbours' counts and shares take in part of that weight.", "The d shell of La is wide enough to take in part of the neighbours' states, so its weight in the filled states and at the Fermi level can be too high.", "The f shell of La is empty in the free atom, so its count is mixed in from other states, and its weight in the filled states and at the Fermi level depends much on the projection.", "The remaining notes are on the crystal's structure and ground state.", "r²SCAN can give a metal moments that are too large, or that the real one lacks, and can choose the wrong order.", "r²SCAN puts the magnetic metals Cr, Fe and Co too low in energy beside many of their compounds, so this crystal's energy above the hull may be too high."], "values": {"filled_shells": {"La 5d": {"electrons_per_atom": 2.0, "centre_eV": -2.37, "lower_mark_eV": -4.5, "upper_mark_eV": -0.5}, "La 4f": {"electrons_per_atom": 0.2, "centre_eV": -2.14, "lower_mark_eV": -4.2, "upper_mark_eV": -0.4}, "Co 3d": {"electrons_per_atom": 7.6, "centre_eV": -2.13, "lower_mark_eV": -4.5, "upper_mark_eV": -0.6}, "Pd 4d": {"electrons_per_atom": 9.3, "centre_eV": -3.18, "lower_mark_eV": -3.6, "upper_mark_eV": -2.3}, "N 2p": {"electrons_per_atom": 4.1, "centre_eV": -4.19, "lower_mark_eV": -6.1, "upper_mark_eV": -1.7}}, "states_at_the_fermi_level_per_eV_per_atom": 0.35, "mean_states_per_eV_per_atom_in_ranges_from_the_fermi_level": {"−1.5 to 0 eV": 0.72, "−0.3 to 0 eV": 0.35, "0 to 0.3 eV": 0.42, "0 to 1.5 eV": 0.78}, "shares_at_the_fermi_level_percent": {"La 5d": 41, "Co 3d": 26, "La 4f": 5, "Pd 4d": 5, "N 2p": 2, "the rest": 20}, "states_at_the_fermi_level_per_eV_per_atom_of_its_element": {"La 5d": 0.36, "La 4f": 0.047, "Co 3d": 0.46, "Pd 4d": 0.093, "N 2p": 0.036}}, "structure": {"cell": {"a": 5.211, "c": 3.652}, "sites": [["La", "2e", 0, 0.5, 0.5], ["Co", "1a", 0, 0, 0], ["Pd", "1c", 0.5, 0.5, 0], ["N", "1b", 0, 0, 0.5]], "relaxed_in": "r²SCAN", "starting_structure": "a calculated one from the Alexandria database"}, "ground_state": {"method": "r²SCAN", "program": "our DFT code", "energy_above_hull_meV_per_atom": 106, "magnetic_order": "antiferromagnetic"}, "notes_on_the_results": {"notes": ["Within 1.5 eV of the Fermi level the density of states, per eV and atom and averaged over about 0.1 eV, is highest (1.15) at −0.75 eV. It stays above half of that from −0.93 to −0.38 eV. Within 1.5 eV of the Fermi level it is lowest (0.33) at −0.10 eV."]}, "run_times": {"this_property": ["Our DFT code, r²SCAN single point with density of states (10 atoms, 280 k-points, 1,638-point k-mesh for the density of states, spin-polarised): 42 s on 16 vCPUs (AMD EPYC)."]}}